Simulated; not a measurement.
{"formula": "Ag8Zn2Sn", "space_group": "P2/m", "property": "Bader charges", "method": {"name": "r²SCAN, with Bader's analysis of the density", "program": "our DFT code", "known_error": "In our tests on over 100 crystals, our DFT code's and VASP's mean charges of an element differed by 0.01 e in the median, and by about 0.3 e at most, in perchlorates, where our DFT code's match a calculation with all the electrons."}, "notes": ["Sites are numbered by element in the order of the structure's list, and are given only where an element's atoms differ by 0.05 e or more.", "A Bader charge is not an oxidation state: in a salt it's usually smaller, and in an alloy it also counts how the atoms share the space.", "Our own script averages the atoms' charges, and gives any maximum of the density on a bond between two like atoms of a non-metal or metalloid to those atoms.", "Electrons between the atoms, as in an electride, count as an atom's unless the density has a maximum there.", "The values leave out spin–orbit coupling.", "The remaining notes are on the crystal's structure and ground state.", "r²SCAN puts grey tin, the reference for Sn, about 0.1 eV per atom too far below white tin, the metal (against the real difference in Mehl et al., arXiv:2010.07168). So a metal's formation energy can be about 0.1 eV too high for each Sn atom, as our fit to measured intermetallics also finds, with a wide scatter. That changes its energy above the hull only where elemental Sn is a competing phase."], "structure": {"cell": {"a": 5.704, "b": 4.57, "c": 8.049, "beta": 108.81}, "sites": [["Ag", "2m", 0.0503, 0, 0.792], ["Ag", "2m", 0.4053, 0, 0.1415], ["Ag", "2n", 0.2763, 0.5, 0.7233], ["Ag", "2n", 0.2796, 0.5, 0.3593], ["Zn", "2m", 0.2752, 0, 0.5352], ["Sn", "1b", 0, 0.5, 0]], "relaxed_in": "r²SCAN", "starting_structure": "a calculated one from the Alexandria database"}, "values": {"mean_charges_e": {"Ag": -0.1, "Zn": 0.27, "Sn": 0.26}, "charges_of_unlike_sites_e": {"Ag1": -0.18, "Ag2": -0.06, "Ag3": -0.05, "Ag4": -0.11}, "mean_basin_volumes_Å3": {"Ag": 18.5, "Zn": 14.3, "Sn": 21.9}}, "ground_state": {"method": "r²SCAN", "program": "our DFT code", "energy_above_hull_meV_per_atom": 76, "magnetic_order": "none"}, "run_times": {"this_property": ["Our DFT code, r²SCAN single point with Bader charges (11 atoms, 480 k-points): 24 s on 16 vCPUs (Intel Xeon)."]}}